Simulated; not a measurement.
{"formula": "Y8Pt3Se4S", "space_group": "R-3m", "property": "optical response and colour of a metal", "method": {"name": "r²SCAN", "program": "dft", "known_error": "In our tests on 21 metals, its reflectance near 633 nm missed the measured one by 4 percentage points in the median, but by 19 to 28 in copper, TiN and AuAl₂, and in an earlier test by 38 in VN."}, "notes": ["The spectrum is that of independent particles, without local fields or spin–orbit coupling. The free electrons' damping isn't calculated, but taken as 0.1 eV. The transitions between bands are smeared by 0.1 eV, and their lifetimes, which would smooth peaks and dips, are left out.", "A reflectance is a flat surface's at normal incidence, and the colour is that of its mirror reflection in daylight. They and ε are means over polarisations. The film is free-standing and has that mean ε, and the sunlight is AM1.5G. The sphere is far smaller than the wavelength, and a value for a range is a mean over photon energy. The dip is the lowest clear local minimum from 390 to 750 nm, and its place is only rough.", "The lowest plasmon is taken as the first energy at which ε₁ rises through zero with an ε₂ under 2, or under 5 if that zero is sharp. The strongest peak of energy loss can lie far higher. Over 8 eV ε₁ often grazes zero, so the plasmon can be many eV wide, and another zero could have counted. Its energy hasn't been tested against measurement."], "values": {"unscreened_plasma_energy_of_free_electrons_eV": 2.46, "least_unscreened_plasma_energy_over_polarisations_eV": 2.28, "polarisation_of_plasmon_and_onset": "along c", "lowest_plasmon_eV": 12.21, "interband_onset_eV": null, "reflectance_percent": {"450 nm": 24, "550 nm": 21, "633 nm": 23, "650 nm": 24}, "permittivity_at_633_nm": {"ε1": 2.2, "ε2": 4.4}, "dip_in_reflectance": {"wavelength_nm": 580, "reflectance_percent": 20}, "interband_ε2": {"0.5 eV": 54, "0.75 eV": 23, "1 eV": 12, "1.25 eV": 8.4, "1.5 eV": 6.0, "2 eV": 4.1, "3 eV": 5.0, "5 eV": 6.8}, "colour_CIELAB": {"L*": 54, "a*": 0, "b*": -5, "C*": 5}, "sunlight_absorbed_by_an_opaque_piece_percent": 59, "daylight_through_a_10_nm_film_percent": 64, "width_of_hyperbolic_range_eV": 0.0, "absorption_of_a_small_sphere_in_water_um2_per_um3": {"400 to 700 nm": 14, "700 to 1350 nm": 17}, "mean_interband_ε2_from_800_to_2500_nm": 17}, "structure": {"cell": {"a": 8.055, "c": 20.695}, "sites": [["Y", "6c", 0, 0, 0.2428], ["Y", "18h", 0.164, 0.836, 0.0887], ["Pt", "9d", 0.5, 0, 0.5], ["Se", "3a", 0, 0, 0], ["Se", "9e", 0.5, 0, 0], ["S", "3b", 0, 0, 0.5]], "relaxed_in": "r²SCAN", "starting_structure": "a calculated one from the Alexandria database"}, "ground_state": {"method": "r²SCAN", "program": "dft", "energy_above_hull_meV_per_atom": 52, "magnetic_order": "none"}, "notes_on_the_results": {"notes": ["The free electrons' plasma energy is 2.46 eV (2.3 across c and 2.8 along c). The plasmon is given for light polarised along c, where the crystal conducts best. That polarisation's ε₁ first rises through zero at 1.63 eV, but with an ε₂ of 3.5 that is too damped to count as a plasmon. With such a loss a zero counts only if its width is under a fifth of its energy, and this one's width is 0.51 eV. The lowest zero that is sharp, or has little loss, is the plasmon at 12.21 eV.", "Up to 8 eV, the mean ε₂ of the transitions between bands has local peaks of 10 at 3.9 eV and 8.3 at 6.2 eV. For light polarised along c, the ε₂ of the transitions between bands is already over 1 at 0.3 eV, the lowest energy that is looked at, so no onset is given. A clear window, in which it stays under 1 just above the plasmon, is looked for only where the plasmon lies under 5 eV.", "At 633 nm, depending on the polarisation, it reflects 25% across c and 18% along c, a contrast of 8 points by the unrounded values.", "Between 0.5 and 5 eV, a small sphere of it in water absorbs with its most prominent peak at 1.51 eV, where its cross-section for each volume is 26 μm² per μm³ and ε is −1.8 + 4.1i. By 5 eV that cross-section has risen further, to 47. The sphere's plasmon needs ε₁ near −3.5 and a small ε₂.", "From 6.61 eV to 6.79 eV, ε₁ is negative for one polarisation and positive for another, and that is the widest of several such stretches. But to count as hyperbolic it has to be larger in size than ε₂ in both, and no such range is 0.05 eV wide. Within that stretch it comes nearest at 6.66 eV, where ε is −0.46 + 8.4i across c and 0.37 + 8.2i along c."]}, "run_times": {"this_property": ["r²SCAN single point with independent-particle optics (16 atoms, 196 k-points, 271 bands, k·p interpolation between the k-points): 6.5 min on 4 vCPUs (Intel Xeon)."]}}